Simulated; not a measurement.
{"formula": "CaAgZnF6", "space_group": "P4_2nm", "property": "altermagnetism and spin splitting", "method": {"name": "r²SCAN", "program": "dft", "known_error": "Its classing of a given order agreed with a second analysis for all 137 antiferromagnets in our tests, so it is as sure as the calculated order and structure."}, "notes": ["In the calculated order, spins are opposed in half of the Ag–Ag pairs at 4.91 Å and in half at 6.24 Å. The real crystal's pattern can be another.", "The remaining notes are on the crystal's structure and ground state.", "r²SCAN can choose the wrong magnetic order, or give one to a crystal that really has none."], "caution": "The crystal's structure or ground state is in some doubt; see the notes after the results.", "structure": {"cell": {"a": 4.909, "c": 10.37}, "sites": [["Ag", "2a", 0, 0, 0], ["Ca", "2a", 0, 0, 0.3291], ["Zn", "2a", 0, 0, 0.6667], ["F", "4c", 0.1862, 0.1862, 0.8161], ["F", "4c", 0.1974, 0.1974, 0.5089], ["F", "4c", 0.2163, 0.2163, 0.166]], "relaxed_in": "r²SCAN", "starting_structure": "a calculated one from the Alexandria database"}, "values": {"is_altermagnet": false, "largest_spin_moment_within_a_sphere_μB": 0.58, "best_other_order_less_best_altermagnet_meV_per_magnetic_atom": -7.1}, "ground_state": {"method": "r²SCAN", "program": "dft", "energy_above_hull_meV_per_atom": 75, "magnetic_order": "antiferromagnetic"}, "notes_on_the_results": {"notes": ["It isn't an altermagnet, since a translation takes one spin's atoms to the other's, which makes the two spins' bands the same at every k-point. Of the orders that were searched, the best altermagnet lies 7.1 meV per Ag higher. That compares the best order of each sort on the structure and k-points of the search's rougher runs, and so leaves out what each gains by relaxing.", "The remaining notes are on the crystal's structure and ground state.", "Without a U, the gap in r²SCAN of a compound with moments on an open d shell can be several times too narrow."]}}